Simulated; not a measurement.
{"material": "amorphous Ga₂O₃", "defect": "Zn in place of Ga", "method": "These results are calculated by density functional theory, in the hybrid HSE06 unless a key names another functional. The film is modelled by 6 periodic cells, with no surface, which were chosen from 8 for a low energy and a wide gap. First the learned potential PET-MAD-S 1.6 quenched them from the melt at about 50 K/ps, with springs to keep hot anions from pairing. r²SCAN then aged each by keeping whichever of over 100 local disturbances lowered it, and r²SCAN+rVV10 relaxed it to zero stress. Plain r²SCAN then relaxed its atoms once more. Each site is a random Ga atom of a cell. The film only relaxes about the defect, and isn't melted or annealed with it, so an impurity that was there during growth may be bonded otherwise. Our plane-wave PAW DFT code relaxed each charge at fixed volume and spin, first in r²SCAN (500 eV) from distorted starts and from the neighbouring charges' structures, and then in HSE06 (450 eV) from the best of those, at the k-point (¼, ¼, ¼), with Γ too for the band edges. Spin–orbit coupling and zero-point motion are left out. Charged cells have Kumagai and Oba's correction, and vertical levels that of Gake et al., both in our own code, with the film's dielectric constants from perturbation theory in r²SCAN, at Γ in one to three of its cells.", "known_error": "In our tests, mostly on vacancies, H and main-group guests in oxides and nitrides, a site's thermodynamic level in HSE06 moved by 0.05 eV in VASP at the same structures (root mean square), by 0.2 in a cell four times as large, and by 0.2 with 60% more starts, which moved a mean of six sites by 0.1. Most hardly moved, and a few by 1 eV or more. Those starts moved HSE06's vertical levels by 0.4 eV, and formation energies in both HSE06 and r²SCAN by 0.2, apart from two sites in Si₃N₄. Where we compared them, HSE06's gaps of such cells lay from about 1.5 eV under measured ones (SiO₂ and AlN) to about 1 over (Nb₂O₅), so whether a level near an edge is in a real film's gap isn't settled.", "check_against_measurements": "In HSE06, eleven vertical levels in amorphous oxides were 0.9 eV from measured absorption, photoemission and detrapping energies (root mean square), which misses our bar of 0.6, though an absorption also has the attraction that these leave out. The error in a change was 1.2 eV, against 2.1 for predicting none. HSE06's thermodynamic levels in two silicate glasses failed against redox potentials in melts: under 80% of pairs were in order, and changes were worse than predicting none. A melt compensates each charge and these cells don't, and the errors follow the defect's charge, by about 1 eV for each unit.", "definitions": "A level is the Fermi level at which two relaxed charges are equal in energy, whatever barrier lies between them. A vertical level keeps the atoms of its first charge, and has no attraction between electron and hole. Each method's edges are its own highest filled and lowest empty levels of the same cell with nothing added. They can be tail states, and they and the film's own traps can lie on the miscoordinated atoms that a fast quench leaves. U is the level at which a charge gains an electron less that at which it loses one. It is given only at sites where every carrier is on or beside the defect, and the spin on the Zn changes in both steps with no bond between anions made or broken, so its mean needn't be the difference of the mean levels. A carrier counts as spread if under about half of it lies in a sphere of 15 atoms' volume. So small a cell can't hold a shallow, hydrogen-like state. A state with no unpaired electron is spin-restricted. Each method has its own state of each charge, which is the lowest that it found, except that one with a spread carrier has to be 0.7 eV lower to count, and one with a carrier trapped elsewhere 0.5 eV. Charges that weren't tried can be lower, as the film itself can trap further carriers. A bond is any contact within 0.45 Å of the covalent radii's sum that no third atom bridges at over 80°. Formation energies have the Fermi level at the method's own valence edge, and exchange atoms with hcp Zn and α-Ga. They leave out what the glass itself gained, where undoing the defect shows a gain. If the Zn held all the change, its formal valence would be the charge plus 3. An atom's spin or share is that in its Voronoi cell.", "charges_tried": ["0", "−1"], "site": "3 of 6", "place_angstrom": [4.65, 10.1, 8.8], "bonds_of_the_Ga_that_was_there_in_r2scan": "O at 1.86, O at 1.87, O at 1.93, O at 2.00, O at 2.02 Å", "the_host_cells_atoms_by_number_of_bonds_in_r2scan": {"Ga": {"4": 22, "5": 18, "6": 2}, "O": {"2": 3, "3": 56, "4": 4}}, "structure_before_relaxing_made_from_the_r2scan_host": {"lattice_angstrom": [[10.806, -0.07, -0.035], [-0.07, 10.583, -0.112], [-0.035, -0.112, 10.745]], "positions_angstrom": {"Ga1": [9.25, 9.66, 7.67], "Ga2": [9.23, 6.94, 7.1], "Ga3": [9.33, 4.71, 9.43], "Ga4": [7.07, 9.95, 10.01], "Ga5": [5.19, 6.93, 9.35], "Ga6": [2.98, 9.05, 2.95], "Ga7": [3.52, 6.32, 3.69], "Ga8": [4.7, 2.98, 5.58], "Ga9": [5.3, 7.41, 1.64], "Ga10": [4.58, 8.32, 5.96], "Ga11": [6.98, 2.64, 0.25], "Ga12": [6.96, 1.22, 7.16], "Ga13": [1.47, 4.55, 2.58], "Ga14": [0.19, 9.32, 2.29], "Ga15": [6.44, 6.15, 4.71], "Ga16": [2.56, 6.43, 0.53], "Ga17": [10.35, 1.29, 6.19], "Ga18": [8.07, 5.56, 0.99], "Ga19": [10.37, 1.89, 3.12], "Ga20": [6.03, 4.12, 8.46], "Ga21": [1.74, 10.31, -0.12], "Ga22": [2.32, 7.9, 8.3], "Ga23": [1.24, 3.4, 8.19], "Ga24": [3.61, 5.46, 6.91], "Ga25": [7.68, 8.98, 5.11], "Ga26": [8.5, 3.92, 6.48], "Ga27": [1.06, 5.81, 5.72], "Ga28": [9.66, 6.29, 3.71], "Ga29": [7.96, 0.65, 2.39], "Ga30": [4.7, 3.48, 2.39], "Ga31": [5.39, 0.29, 4.36], "Ga32": [8.11, 8.37, 2.28], "Ga33": [7.47, 3.68, 3.42], "Ga34": [2.36, 1.11, 4.75], "Ga35": [1.15, 9.05, 5.66], "Ga36": [2.24, 0.47, 7.78], "Ga37": [9.81, 0.41, 0.25], "Ga38": [1.0, 3.13, 0.18], "Ga39": [4.85, 0.37, 1.41], "Ga40": [10.54, 7.56, 10.1], "Ga41": [3.93, 2.06, 10.05], "O42": [7.3, 3.02, 7.6], "O43": [4.03, 2.16, 1.29], "O44": [7.8, 7.31, 4.15], "O45": [8.97, 5.25, 7.72], "O46": [2.43, 10.4, 5.97], "O47": [5.88, 9.41, 5.22], "O48": [7.6, 4.71, 5.08], "O49": [1.52, 7.55, 6.65], "O50": [6.42, -0.01, 8.35], "O51": [4.71, 4.01, 7.12], "O52": [0.65, 1.14, 10.65], "O53": [0.64, 2.98, 2.08], "O54": [6.47, 5.82, 8.82], "O55": [2.88, 5.59, 5.24], "O56": [3.67, 0.01, 10.57], "O57": [6.49, 3.72, 1.75], "O58": [2.41, 3.07, 9.69], "O59": [0.94, 1.73, 7.51], "O60": [1.57, 7.26, 9.98], "O61": [0.52, 1.32, 4.57], "O62": [8.13, 8.39, 6.76], "O63": [10.63, 9.95, 6.46], "O64": [3.3, 4.61, 2.74], "O65": [6.13, 0.89, 2.8], "O66": [9.85, 7.72, 2.46], "O67": [3.65, 0.28, 3.68], "O68": [5.66, 8.67, 9.78], "O69": [8.1, 9.8, 3.56], "O70": [9.49, 6.14, 10.61], "O71": [8.54, 1.73, 0.84], "O72": [4.73, 9.13, 1.98], "O73": [5.32, 6.62, 6.1], "O74": [4.41, 6.54, 0.26], "O75": [7.93, 4.1, 10.45], "O76": [6.15, 0.88, 0.12], "O77": [3.61, 6.48, 8.43], "O78": [10.01, 7.96, 8.4], "O79": [10.68, 3.52, 9.43], "O80": [7.88, 9.71, 0.99], "O81": [1.64, 4.89, 7.27], "O82": [8.57, 0.55, 6.6], "O83": [5.33, 6.34, 3.2], "O84": [2.98, 2.71, 5.21], "O85": [10.66, 9.24, 0.26], "O86": [1.43, 5.0, 0.78], "O87": [1.9, 9.82, 1.63], "O88": [10.09, 0.29, 2.22], "O89": [3.86, 1.15, 8.33], "O90": [1.13, 9.03, 3.87], "O91": [0.55, 5.44, 3.86], "O92": [7.11, 7.12, 1.27], "O93": [5.56, 3.56, 4.05], "O94": [5.72, 1.45, 5.79], "O95": [3.53, 8.1, 4.49], "O96": [8.68, 5.05, 2.66], "O97": [2.68, 7.2, 2.23], "O98": [8.57, 2.17, 3.53], "O99": [9.99, 3.09, 6.06], "O100": [3.92, 8.87, 7.59], "O101": [8.78, 10.36, 9.31], "O102": [1.69, 9.66, 8.81], "O103": [5.48, 3.07, 9.85], "O104": [10.1, 6.5, 5.55], "Zn105": [4.65, 10.1, 8.8]}}, "gap_in_hse06_ev": 3.79, "gap_in_r2scan_ev": 2.62, "levels": [{"charges": "0/−1", "above_valence_edge_in_hse06_ev": 1.06, "below_conduction_edge_in_hse06_ev": 2.73, "above_valence_edge_in_r2scan_ev": 0.63, "notes_on_hse06": ["Here the spin changes on the atoms beside the Zn, and hardly on the Zn itself."]}], "vertical_levels": [{"from_charge": "0", "to_charge": "−1", "above_valence_edge_in_hse06_ev": 2.85, "below_conduction_edge_in_hse06_ev": 0.94}, {"from_charge": "−1", "to_charge": "0", "above_valence_edge_in_hse06_ev": 0.26, "below_conduction_edge_in_hse06_ev": 3.53}], "states_in_hse06": [{"charge": "0", "unpaired_electrons": 1, "carriers": "on or beside the defect", "lowest_of_the_charges_tried_at_fermi_levels": "below 1.06 eV", "formation_energy_in_r2scan_ev": 2.91, "bonds_of_the_added_Zn": "O at 1.94, O at 1.99, O at 2.07, O at 2.08, O at 2.17 Å", "atoms_with_most_spin": [{"atom": "O100", "spin": 0.69, "from_the_added_atom_angstrom": 2.1, "bonds": "Ga at 1.86, Zn at 2.07, Ga at 2.14 Å"}, {"atom": "O77", "spin": 0.27, "from_the_added_atom_angstrom": 3.6, "bonds": "Ga at 1.88, Ga at 1.91, Ga at 1.93 Å"}], "unpaired_electrons_tried_in_either_method": [1], "starts": {"HSE06": 3, "r²SCAN": 9}, "largest_force_ev_per_angstrom": 0.039, "relaxed_positions_of_atoms_that_moved_over_0.15_angstrom": {"Ga10": [4.62, 8.19, 5.81], "Ga15": [6.29, 5.78, 4.54], "Ga19": [10.49, 1.75, 3.11], "Ga22": [2.15, 7.89, 8.3], "Ga25": [7.59, 8.7, 4.98], "Ga30": [4.72, 3.59, 2.52], "Ga33": [7.84, 3.63, 3.3], "O43": [4.13, 2.26, 1.42], "O44": [7.73, 7.05, 4.12], "O48": [7.74, 4.55, 4.94], "O56": [3.6, 0.21, 10.68], "O57": [6.56, 3.65, 1.92], "O60": [1.5, 7.14, 9.9], "O69": [8.03, 9.63, 3.5], "O73": [5.33, 6.5, 5.98], "O77": [3.7, 6.74, 8.26], "O82": [8.67, 0.69, 6.67], "O83": [5.24, 6.4, 3.08], "O93": [5.39, 3.98, 4.24], "O96": [8.85, 5.01, 2.52], "O98": [8.71, 2.06, 3.56], "O99": [10.1, 3.17, 6.13], "O100": [3.92, 8.75, 7.44]}}, {"charge": "−1", "unpaired_electrons": 0, "lowest_of_the_charges_tried_at_fermi_levels": "above 1.06 eV", "formation_energy_in_r2scan_ev": 3.54, "correction_included_in_hse06_ev": 0.19, "bonds_of_the_added_Zn": "O at 1.94, O at 1.94, O at 2.03, O at 2.15, O at 2.16 Å", "unpaired_electrons_tried_in_either_method": [0], "starts": {"HSE06": 2, "r²SCAN": 6}, "largest_force_ev_per_angstrom": 0.01, "relaxed_positions_of_atoms_that_moved_over_0.15_angstrom": {"O56": [3.61, 0.14, 10.63]}}]}